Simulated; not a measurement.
{"formula": "Sr6Os2ON6", "space_group": "R-3", "property": "electric field gradients and quadrupole couplings", "method": {"name": "r²SCAN", "program": "dft", "known_error": "These runs use the DFT code's usual PAW data, as the ground state did."}, "notes": ["The gradients are for atoms at rest. Vzz is the tensor's principal value of largest size. A coupling is the size of eQVzz/h, for the isotope's tabulated quadrupole moment Q (Stone, IAEA, INDC(NDS)-0833, 2021).", "Spin–orbit coupling is left out, which can move the gradients at and beside Os. In our tests it moved some heavy elements' by next to nothing, and Bi's in Bi₂Se₃ by over half.", "We haven't compared a gradient at Os with measurement, so the known error doesn't cover it.", "The gradients are those of the magnetic state, whose order, uneven filling of the orbitals or slight distortion can give a site a gradient or an asymmetry that the structure's symmetry forbids. Where it makes a site's atoms differ, the largest is given. An NQR line leaves out the hyperfine field of that order, which would split it.", "The gradient at Os depends on how its open d shell is filled, which spin–orbit coupling, left out here, can change. In our tests on four salts of Fe with nearly degenerate d orbitals, the splittings were mostly 1.6 to 3 times too large.", "The remaining notes are on the crystal's structure and ground state.", "The magnetic orders were compared without spin–orbit coupling, which is strong on Os, and can change which is lowest.", "r²SCAN can give a metal moments that are too large, or that the real one lacks, and can choose the wrong order."], "caution": "Some of these results are doubtful; see the notes after them.", "values": {"sites": {"Sr": {"Vzz_1e21_V_per_m2": -4.88, "asymmetry": 0.23, "isotope": "87Sr", "quadrupole_coupling_size_MHz": 36.0, "highest_NQR_line_MHz": 5.97}, "Os": {"Vzz_1e21_V_per_m2": 33.9, "asymmetry": 0.0, "Vzz_axis": "along c", "isotope": "189Os", "quadrupole_coupling_size_MHz": 705, "highest_NQR_line_MHz": 352}, "O": {"Vzz_1e21_V_per_m2": 0.39, "asymmetry": 0.0, "isotope": "17O", "quadrupole_coupling_size_MHz": 0.243, "highest_NQR_line_MHz": 0.073}, "N": {"Vzz_1e21_V_per_m2": 2.23, "asymmetry": 0.57, "isotope": "14N", "quadrupole_coupling_size_MHz": 1.1, "highest_NQR_line_MHz": 0.982}}}, "structure": {"cell": {"a": 7.672, "c": 16.29}, "sites": [["Sr", "18f", 0.0185, 0.4314, 0.7475], ["Os", "6c", 0, 0, 0.2493], ["O", "3a", 0, 0, 0], ["N", "18f", 0.0118, 0.2438, 0.2482]], "relaxed_in": "r²SCAN", "starting_structure": "a calculated one, made by putting other elements into a structure from the Materials Project or the Crystallography Open Database and relaxing it with the learned potential PET-OMat"}, "ground_state": {"method": "r²SCAN", "program": "dft", "energy_above_hull_meV_per_atom": 0, "magnetic_order": "antiferromagnetic", "kind_of_order_is_decided_in_this_method": false}, "notes_on_the_results": {"notes": ["By Löwdin's projections in the DFT code, Os's d orbitals hold 6.32 electrons, and dxy + dx²−y² − (dxz + dyz)/2 − dz² is −0.75, with z along the axis of Vzz. These counts move charge from anions to cations, so they compare only between sites with like neighbours, and to about 0.03 electron. A positive imbalance makes Vzz more positive, but uneven p orbitals, which aren't counted, often outweigh it.", "At Sr, O and N, a coarser mesh of k-points may change the gradient by up to a quarter, or by 0.04 × 10²¹ V/m² where it is small.", "The remaining notes are on the crystal's structure and ground state.", "The magnetic order is undecided, since the lowest states are too close to rank with confidence.", "The ground state's Fermi level lies below a gap of about 0.4 eV, with 2 holes between them for every 30 atoms."]}, "run_times": {"this_property": ["r²SCAN single point with electric field gradients (30 atoms, 196 k-points, spin-polarised): 50 s on 16 vCPUs (Intel Xeon).", "r²SCAN single point with electric field gradients on a coarser k-mesh as a check (30 atoms, 108 k-points, spin-polarised): 48 s on 16 vCPUs (Intel Xeon).", "r²SCAN single point (30 atoms, 196 k-points, spin-polarised): 70 s on 16 vCPUs (Intel Xeon).", "Together these used 45 vCPU-minutes."]}}